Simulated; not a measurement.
{"material": "amorphous SiO₂/largely crystalline HfO₂ with an oxide layer of 50% Ge and 50% Tl", "family": "dipole layers between amorphous silica and largely crystalline hafnia", "design": {"dopant": "Tl", "codopant": "Ge", "share": 50}, "added_cations_1e14_per_cm2": {"Ge": 3.63, "Tl": 3.63}, "method": "Learned potentials made this structure. NEP89 quenched the two films, and PET-MAD relaxed them, and then, with every mass set to 25 u, melted the middle of the stack at 5000 K, held it at 3200 K for 4.5 ps, cooled it to 1400 K in 9 ps and then to 100 K, and relaxed it. r²SCAN at 500 eV (PAW, Γ point, dipole correction) then relaxed it for up to 12 steps, towards 0.12 eV/Å. Atoms tagged 0 stayed where the potentials put them, and those tagged 2 moved as one body. The undoped stacks' and crystalline oxides' values were calculated beforehand in the DFT code, with the same PAW files. A threshold shift is the vacuum step of a blank, which is the same stack with a layer of HfO₂, less this stack's.", "check_against_measurements": "This method missed its check: for six elements, differences between mean shifts were 0.32 V off, where 0.25 was allowed and predicting no change gives 0.44. That supports a large change's direction, and not its size. The other quantities are unchecked. No measured shift was compared for Ge. No measured shift was compared for Tl.", "limits": "There is no silicon channel, gate metal or fixed charge, and the layer was put at the interface by hand. The potentials have no explicit long-range electrostatics. PET-MAD's energies favour large dipoles more than r²SCAN's do, so it probably exaggerates differences between layers. The slab's free faces can set its gap. The melt's height is fixed by an assumed volume for each oxide, which the added thickness mostly repeats.", "note": "This is one small glass. Its step scatters from glass to glass by 0.6 to 1.2 V, depending on the layer, so only the mean of many is a prediction. A state's shares are as the DFT code divides it among the atoms, and another division would give other shares.", "zero_of_the_shifts": "The blank only adds HfO₂ to HfO₂, which should shift nothing, yet its vacuum step lies 0.26 ± 0.05 V from that of the stack with no layer, for an unknown cause. So the zero of these shifts is unsure by about that much, and those from the blank were mostly more negative than the measured ones.", "threshold_shift_of_all_cells_V": {"mean": -0.809, "standard_error": 0.084, "cells": 128, "mean_from_the_stack_with_no_layer": -0.544}, "r2SCAN": {"vacuum_step_hafnia_less_silica_eV": -0.623, "slab_gap_eV": 3.723, "highest_filled_state_shares": {"O": 0.95, "Si": 0.0, "Hf": 0.05, "Tl": 0.0, "Ge": 0.0}, "lowest_empty_state_shares": {"O": 0.5, "Si": 0.01, "Hf": 0.26, "Tl": 0.13, "Ge": 0.1}, "threshold_shift_V": -0.729, "largest_force_left_eV_per_angstrom": 0.076, "dopants": {"Ge": {"effective_coordination_number": 3.99, "oxygen_bond_angstrom": 1.748, "share_of_its_oxygens_on_Si": 0.2, "share_of_its_oxygens_on_Hf": 0.73}, "Tl": {"effective_coordination_number": 5.21, "oxygen_bond_angstrom": 2.81, "share_of_its_oxygens_on_Si": 0.6, "share_of_its_oxygens_on_Hf": 0.56}}, "Si_O_Si_bridges": 42, "oxygens_on_one_Si": 12, "O_O_bonds": 0}, "structure_from_the_learned_potentials": {"cell_angstrom": [10.5, 10.5, 29.0], "elements": "O O O O Si O O Si O Si O Si O O O O O Si Si O O Si Si Si O Si O O O Si O O O Si Si O O O Si O Si O O Si O Si O O Si O O O O O Si O O O O O O Si O Si Si O O O Si O O Si O O Hf O O O O O Hf O Hf Hf O O O Hf Hf O Hf Hf O O Hf Hf O O O O O O O O O Hf O O Hf Hf O O O O O O O Hf O O O Hf Hf Hf O Hf Hf O O O Hf O O O Hf O O O Hf O Hf O Hf O O Tl O Ge O Tl Ge O O O Ge Tl O O Ge O Tl O", "tags": "111010101100111010101010011111110101000001110000000000011001110011110001112212122212112122222111111122121221212212112121112111222212211221112122111111111111111111", "positions_angstrom": [[1.806, 6.621, 9.598], [7.622, 7.938, 9.964], [10.244, 1.994, 12.256], [5.884, 2.443, 5.571], [9.374, 1.406, 18.202], [0.564, 1.267, 5.486], [6.899, 1.629, 12.202], [8.22, 1.629, 8.371], [8.983, 5.933, 9.097], [3.107, 5.879, 10.281], [4.979, 0.571, 7.336], [3.121, 4.092, 7.753], [4.37, 0.83, 12.05], [1.486, 0.19, 13.216], [0.924, 8.126, 12.615], [8.508, 2.124, 5.331], [8.985, 8.929, 11.921], [9.2, 8.319, 5.948], [1.556, 8.134, 9.077], [8.0, 7.351, 5.342], [5.722, 0.885, 9.932], [5.835, 0.018, 8.589], [7.5, 8.36, 11.548], [1.862, 1.843, 8.848], [3.276, 1.653, 5.702], [4.28, 8.024, 9.023], [8.587, 1.967, 9.931], [3.393, 4.726, 9.206], [9.731, 6.478, 11.464], [10.281, 8.034, 11.468], [10.092, 4.039, 10.63], [0.313, 8.609, 10.027], [7.012, 6.582, 7.619], [8.999, 5.262, 10.561], [3.934, 6.487, 6.24], [2.965, 8.923, 9.378], [9.583, 1.3, 7.568], [5.411, 6.386, 5.546], [4.66, 1.943, 6.52], [0.157, 7.94, 5.299], [6.974, 6.236, 6.018], [10.317, 9.576, 15.069], [3.127, 1.838, 9.859], [9.973, 2.418, 10.681], [1.915, 0.639, 7.756], [9.534, 1.0, 5.964], [1.792, 3.168, 7.885], [2.84, 7.321, 5.381], [8.152, 7.243, 8.579], [7.395, 0.229, 8.183], [2.162, 9.77, 5.495], [4.149, 7.168, 7.682], [7.429, 4.682, 5.699], [3.195, 5.057, 6.466], [1.643, 8.293, 5.878], [4.757, 3.336, 11.38], [4.407, 6.938, 10.22], [9.048, 9.944, 5.697], [7.467, 2.858, 7.613], [7.572, 4.684, 11.011], [2.911, 5.559, 11.81], [5.898, 0.575, 11.505], [4.41, 3.12, 7.61], [1.981, 0.748, 6.111], [3.641, 2.184, 11.36], [0.613, 1.698, 9.829], [5.538, 8.984, 8.86], [2.349, 2.495, 12.304], [7.337, 3.072, 6.005], [9.196, 7.953, 7.551], [1.437, 8.235, 7.475], [1.153, 1.761, 13.137], [1.625, 8.963, 17.534], [7.39, 3.409, 20.084], [2.16, 0.609, 23.273], [0.407, 7.008, 23.698], [7.385, 8.397, 20.125], [2.163, 9.856, 21.689], [0.937, 7.143, 15.159], [5.66, 9.863, 21.686], [9.159, 0.61, 23.271], [5.66, 7.336, 21.886], [1.828, 9.856, 19.468], [5.66, 0.613, 23.27], [9.875, 7.376, 17.348], [8.289, 1.018, 19.354], [5.66, 2.086, 21.88], [9.199, 4.224, 19.562], [7.411, 8.45, 22.169], [7.41, 4.568, 23.643], [5.659, 5.863, 23.274], [0.411, 3.196, 22.171], [3.911, 4.567, 23.646], [3.652, 2.659, 16.233], [6.483, 3.565, 12.364], [1.771, 3.725, 16.058], [8.326, 9.102, 18.052], [2.806, 0.968, 18.999], [7.819, 4.553, 13.6], [0.26, 8.537, 19.994], [0.41, 4.566, 23.643], [9.16, 7.331, 21.877], [0.502, 3.375, 20.136], [7.413, 7.01, 23.696], [5.44, 3.38, 14.137], [7.411, 3.2, 22.169], [2.16, 7.329, 21.883], [4.349, 7.991, 17.145], [3.909, 8.448, 22.173], [9.056, 7.481, 19.319], [7.41, 9.818, 23.644], [0.408, 9.815, 23.64], [2.092, 3.615, 18.002], [2.16, 2.079, 21.882], [7.042, 7.203, 12.603], [5.525, 3.99, 17.61], [3.908, 7.008, 23.701], [5.943, 4.666, 19.496], [9.161, 2.082, 21.882], [0.052, 5.803, 19.462], [5.524, 0.819, 18.372], [1.815, 4.809, 19.575], [3.909, 3.199, 22.171], [10.097, 9.497, 17.057], [9.473, 2.981, 18.036], [2.535, 7.509, 16.414], [2.159, 5.859, 23.275], [5.659, 4.614, 21.688], [3.909, 1.759, 23.697], [3.911, 9.817, 23.646], [4.062, 2.237, 18.267], [7.409, 1.76, 23.695], [9.157, 9.859, 21.686], [5.226, 6.469, 19.464], [6.954, 10.179, 19.193], [9.161, 4.608, 21.685], [0.41, 1.757, 23.701], [0.064, 4.792, 16.178], [4.931, 4.406, 15.695], [1.088, 2.435, 14.611], [9.16, 5.862, 23.269], [4.081, 3.583, 19.869], [0.411, 8.445, 22.168], [2.162, 4.608, 21.69], [3.561, 8.7, 19.88], [4.194, 7.433, 12.931], [2.601, 6.421, 18.381], [4.035, 7.438, 18.777], [6.402, 9.549, 11.745], [8.516, 0.938, 14.371], [10.026, 6.4, 15.89], [3.054, 5.298, 15.693], [0.193, 0.43, 18.51], [5.899, 6.053, 14.982], [7.376, 6.148, 14.037], [4.446, 0.556, 14.874], [8.654, 6.909, 14.945], [2.716, 8.865, 14.867], [1.174, 9.144, 14.048], [7.908, 5.768, 19.104], [0.965, 5.117, 13.038], [9.021, 0.74, 16.758]]}, "structure_after_r2SCAN": {"cell_angstrom": [10.5, 10.5, 29.0], "elements": "O O O O Si O O Si O Si O Si O O O O O Si Si O O Si Si Si O Si O O O Si O O O Si Si O O O Si O Si O O Si O Si O O Si O O O O O Si O O O O O O Si O Si Si O O O Si O O Si O O Hf O O O O O Hf O Hf Hf O O O Hf Hf O Hf Hf O O Hf Hf O O O O O O O O O Hf O O Hf Hf O O O O O O O Hf O O O Hf Hf Hf O Hf Hf O O O Hf O O O Hf O O O Hf O Hf O Hf O O Tl O Ge O Tl Ge O O O Ge Tl O O Ge O Tl O", "tags": "111010101100111010101010011111110101000001110000000000011001110011110001112212122212112122222111111122121221212212112121112111222212211221112122111111111111111111", "positions_angstrom": [[1.809, 6.634, 9.618], [7.604, 7.965, 9.929], [10.179, 2.014, 12.216], [5.884, 2.443, 5.571], [9.075, 1.548, 18.065], [0.564, 1.267, 5.486], [6.864, 1.71, 12.226], [8.22, 1.629, 8.371], [8.978, 5.935, 9.085], [3.124, 5.892, 10.281], [4.979, 0.571, 7.336], [3.121, 4.092, 7.753], [4.349, 0.865, 12.042], [1.476, 0.243, 13.126], [0.89, 8.19, 12.532], [8.508, 2.124, 5.331], [8.944, 8.945, 11.879], [9.2, 8.319, 5.948], [1.543, 8.136, 9.076], [8.0, 7.351, 5.342], [5.72, 0.922, 9.914], [5.835, 0.018, 8.589], [7.453, 8.426, 11.498], [1.862, 1.843, 8.848], [3.276, 1.653, 5.702], [4.269, 8.032, 9.016], [8.565, 1.974, 9.923], [3.379, 4.736, 9.202], [9.701, 6.491, 11.446], [10.228, 8.056, 11.418], [10.086, 4.054, 10.591], [0.262, 8.604, 9.969], [7.012, 6.582, 7.619], [8.986, 5.267, 10.548], [3.934, 6.487, 6.24], [2.951, 8.924, 9.385], [9.583, 1.3, 7.568], [5.411, 6.386, 5.546], [4.66, 1.943, 6.52], [0.157, 7.94, 5.299], [6.974, 6.236, 6.018], [10.188, 9.753, 14.928], [3.114, 1.83, 9.863], [9.951, 2.434, 10.652], [1.915, 0.639, 7.756], [9.534, 1.0, 5.964], [1.792, 3.168, 7.885], [2.84, 7.321, 5.381], [8.152, 7.243, 8.579], [7.395, 0.229, 8.183], [2.162, 9.77, 5.495], [4.149, 7.168, 7.682], [7.429, 4.682, 5.699], [3.195, 5.057, 6.466], [1.643, 8.293, 5.878], [4.689, 3.369, 11.358], [4.421, 6.942, 10.199], [9.048, 9.944, 5.697], [7.467, 2.858, 7.613], [7.569, 4.676, 10.997], [2.948, 5.606, 11.82], [5.885, 0.654, 11.498], [4.41, 3.12, 7.61], [1.981, 0.748, 6.111], [3.592, 2.196, 11.371], [0.598, 1.715, 9.811], [5.522, 8.993, 8.861], [2.292, 2.546, 12.289], [7.337, 3.072, 6.005], [9.196, 7.953, 7.551], [1.437, 8.235, 7.475], [1.077, 1.791, 13.085], [1.346, 9.112, 17.413], [7.078, 3.595, 19.928], [1.835, 0.808, 23.122], [0.082, 7.207, 23.546], [7.103, 8.6, 19.961], [1.838, 10.055, 21.538], [0.702, 7.272, 15.031], [5.336, 10.062, 21.534], [8.834, 0.809, 23.12], [5.335, 7.535, 21.735], [1.525, 10.029, 19.319], [5.335, 0.812, 23.119], [9.673, 7.525, 17.223], [7.987, 1.158, 19.207], [5.335, 2.285, 21.729], [8.887, 4.395, 19.411], [7.086, 8.649, 22.018], [7.086, 4.767, 23.491], [5.334, 6.062, 23.123], [0.086, 3.394, 22.02], [3.586, 4.766, 23.495], [3.413, 2.805, 16.099], [6.391, 3.63, 12.34], [1.558, 3.86, 15.94], [8.045, 9.216, 17.847], [2.537, 1.128, 18.846], [7.662, 4.735, 13.586], [-0.051, 8.728, 19.84], [0.085, 4.764, 23.491], [8.836, 7.53, 21.725], [0.184, 3.538, 19.974], [7.088, 7.209, 23.545], [5.352, 3.489, 14.106], [7.086, 3.399, 22.017], [1.835, 7.528, 21.732], [4.07, 8.191, 17.02], [3.584, 8.647, 22.022], [8.772, 7.648, 19.167], [7.085, 10.017, 23.493], [0.084, 10.014, 23.489], [1.806, 3.756, 17.866], [1.835, 2.278, 21.73], [6.901, 7.277, 12.502], [5.258, 4.159, 17.488], [3.583, 7.207, 23.55], [5.637, 4.861, 19.373], [8.836, 2.281, 21.731], [-0.231, 5.965, 19.316], [5.241, 0.979, 18.131], [1.51, 4.957, 19.446], [3.584, 3.398, 22.02], [9.837, 9.656, 16.868], [9.135, 3.13, 17.866], [2.266, 7.607, 16.339], [1.834, 6.058, 23.124], [5.334, 4.813, 21.536], [3.584, 1.958, 23.546], [3.586, 10.016, 23.495], [3.786, 2.403, 18.13], [7.084, 1.959, 23.544], [8.832, 10.058, 21.535], [5.05, 6.706, 19.266], [6.689, 10.3, 18.938], [8.836, 4.807, 21.534], [0.085, 1.956, 23.549], [-0.199, 4.909, 15.994], [4.7, 4.541, 15.588], [0.917, 2.478, 14.549], [8.835, 6.06, 23.118], [3.776, 3.776, 19.722], [0.086, 8.644, 22.017], [1.837, 4.806, 21.539], [3.26, 8.869, 19.749], [4.085, 7.744, 12.822], [2.378, 6.556, 18.29], [3.788, 7.628, 18.656], [6.386, 9.628, 11.697], [8.582, 2.4, 14.733], [9.788, 6.545, 15.772], [2.816, 5.44, 15.593], [-0.087, 0.607, 18.343], [5.637, 6.219, 14.868], [7.148, 6.315, 13.989], [4.411, 0.502, 15.052], [8.387, 7.11, 14.91], [2.568, 8.927, 14.8], [1.042, 9.239, 13.964], [7.629, 5.941, 18.932], [0.988, 5.2, 12.964], [8.696, 0.866, 16.631]]}, "run_times": ["melt and quench of 2 cells with the learned potential PET-MAD, 64 runs (162 atoms): 2,270 to 5,699 s each on 4 vCPUs (AMD EPYC, Intel Xeon).", "r²SCAN relaxation, 128 runs (162 atoms): 89 to 699 s each on 16 vCPUs (AMD EPYC, Intel Xeon).", "HSE06 single point, 4 runs (162 atoms): 408 to 1,136 s each on 16 vCPUs (AMD EPYC, Intel Xeon)."]}